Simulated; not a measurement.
{"formula": "ScRuAl", "space_group": "I4mm", "property": "Mössbauer parameters", "of": {"nucleus": "99Ru"}, "method": {"name": "r²SCAN", "program": "dft", "known_error": "In our tests its isomer shifts missed 11 measured ones by 0.06 mm/s on average, of a range of 1.9."}, "notes": ["The parameters are for atoms at rest. Velocities are for the γ ray of 89.4 keV. The coupling is eQVzz, for the excited level's tabulated quadrupole moment Q of +231 mb (Stone, IAEA, INDC(NDS)-0833, 2021).", "The isomer shift is against Ru metal, from the density at the nucleus by a straight line that is fitted to the measured shifts of 11 sites. Four of those are complex ions, which we calculated in salts of our own choice. We haven't compared this nucleus's calculated couplings with measured ones."], "caution": "The crystal's structure or ground state is in some doubt; see the notes after the results.", "values": {"sites": {"Ru": {"isomer_shift_mm_per_s": -0.29, "quadrupole_coupling_mm_per_s": -0.29, "Vzz_1e21_V_per_m2": -3.72, "asymmetry": 0, "Vzz_axis": "along c"}}}, "structure": {"cell": {"a": 3.202, "c": 9.572}, "sites": [["Sc", "2a", 0, 0, 0], ["Ru", "2a", 0, 0, 0.3328], ["Al", "2a", 0, 0, 0.7034]], "relaxed_in": "r²SCAN", "starting_structure": "a calculated one from the Open Quantum Materials Database"}, "ground_state": {"method": "r²SCAN", "program": "dft", "energy_above_hull_meV_per_atom": 3, "magnetic_order": "none"}, "notes_on_the_results": {"notes": ["By Löwdin's projections, Ru's d orbitals hold 7.58 electrons, and dxy + dx²−y² − (dxz + dyz)/2 − dz² is −0.18, with z along the axis of Vzz. These counts move charge from anions to cations, so they compare only between sites with like neighbours, and to about 0.03 electron. A positive imbalance makes Vzz more positive, but uneven p orbitals, which aren't counted, often outweigh it.", "The remaining notes are on the crystal's structure and ground state.", "The ground state's bands, in r²SCAN, touch or overlap only slightly, and that functional can close a real gap."]}, "run_times": {"this_property": ["r²SCAN single point with electric field gradients (3 atoms, 21,600 k-points): 8 s on 16 vCPUs (AMD EPYC).", "r²SCAN single point with electric field gradients (3 atoms, 7,776 k-points): 21 s on 4 vCPUs (AMD EPYC).", "r²SCAN single point (3 atoms, 4,608 k-points): 16 s on 4 vCPUs (AMD EPYC).", "Together these used 4.6 vCPU-minutes."]}}